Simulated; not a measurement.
{"material": "amorphous Si₀.₉Sn₀.₁O₂ on GaN", "family": "amorphous insulators on GaN and silicon carbide", "design": {"channel": "GaN", "host": "Si", "guest": "Sn", "share": 0.1, "nitrogen": 0}, "what": "one periodic stack of amorphous Si₀.₉Sn₀.₁O₂ and GaN(0001), with two interfaces", "formula": "Ga120Sn4H18N120O89Si36", "method": "Quenched from the melt with the learned potential PET-MAD, and partly relaxed in r²SCAN with the channel's inner planes held. The barriers use this stack's line-up, HSE06 edges for the channel, and dielectric-dependent PBE0 edges for the vibrating glass. The channel is two mirrored halves, whose backs are capped with hydrogen and face each other across a gap.", "check_against_measurements": {"summary": "Barriers for holes were compared with 18 photoemission values from three groups, mostly of simple oxides on GaN. A change of insulator within one group's values was 0.63 eV off, against 1.03 eV for predicting no change, but among the metal oxides alone it was hardly better than predicting no change. Barriers for electrons failed the same check (1.6 eV off, no better than no change), and oxynitrides, the interface's own dipole and the other properties are unchecked.", "properties": {"barrier for holes": {"bar": "missed, with an error in a change of 0.63 eV, where 0.5 was allowed and predicting no change gives 1.03", "least_change_taken_as_resolved": "0.65 eV"}}, "failed": {"barrier for electrons": "an error in a change of 1.63 eV, against a bar of 0.50 and 1.60 for predicting no change"}}, "known_limit": "Against 12 measured cases on GaN and SiC, ten of this method's conduction edges were within about 0.8 eV, as often high as low. MgO's was about 3 eV too low, and that of an oxide of Al and Ti 1.5 eV too high. So a change in the barrier for electrons between insulators was no better than predicting none.", "caveats": ["By our own rule, a cell is partly crystallised if its cations' strongest Bragg peak is over half a perfect crystal's. Glassy ones have 0.15 to 0.4 of it, and some lie between.", "The hybrid's gaps of these glasses can miss those of real films by about 2 eV either way. Silica's is 9.9 eV against a measured 8.9 (Afanas'ev and Stesmans, 2000), and MgO's barriers on GaN are 2.3 eV for holes and 0.1 for electrons, against a measured 1.2 and 2.8 (Supardan and colleagues, 2019)."], "against_photoemission": "This very pair wasn't compared. In the check's SiO₂ on GaN, the barrier for holes is within 0.1 eV of the median of 2 series of measurements (whose values span 1.2 eV). This design may miss by another amount.", "quench_ps": 13.8, "partly_crystallised": false, "strongest_bragg_peak_of_the_cations": 0.184, "barriers_ev": {"electrons": 2.424, "holes": 3.939}, "r2scan_gap_at_one_k_point_ev": 1.1, "largest_force_left_ev_angstrom": 0.128, "structure_from_learned_potential": {"lattice_angstrom": [[9.567, 5.524, 0.0], [-9.567, 5.524, 0.0], [0.0, 0.0, 47.477]], "sites_fractional": [["Ga", 0.9956, 0.4923, 0.5903], ["Ga", 0.1608, 0.83, 0.5892], ["Ga", 0.0004, 0.996, 0.587], ["Ga", 0.1673, 0.3295, 0.5911], ["Ga", 0.3193, 0.659, 0.5947], ["Ga", 0.3275, 0.165, 0.59], ["Ga", 0.5012, 0.5029, 0.5927], ["Ga", 0.6598, 0.8317, 0.5915], ["Ga", 0.4963, 0.0035, 0.593], ["Ga", 0.6656, 0.3312, 0.5907], ["Ga", 0.8298, 0.6622, 0.5882], ["Ga", 0.8328, 0.1632, 0.5929], ["N", 0.1602, 0.6613, 0.5769], ["N", 0.33, 0.0009, 0.5777], ["N", 0.1675, 0.1666, 0.5754], ["N", 0.3341, 0.5003, 0.5788], ["N", 0.4879, 0.8308, 0.5797], ["N", 0.4978, 0.3317, 0.5785], ["N", 0.6632, 0.6678, 0.577], ["N", 0.8312, 0.9965, 0.5775], ["N", 0.6666, 0.1657, 0.5782], ["N", 0.8294, 0.4921, 0.5764], ["N", 0.995, 0.8253, 0.5751], ["N", 0.9992, 0.3252, 0.5774], ["Ga", 0.1665, 0.6655, 0.5365], ["Ga", 0.3335, 0.0004, 0.5365], ["Ga", 0.1676, 0.1676, 0.5353], ["Ga", 0.3338, 0.5008, 0.5374], ["Ga", 0.497, 0.8325, 0.5378], ["Ga", 0.4999, 0.3337, 0.5368], ["Ga", 0.6657, 0.6671, 0.5363], ["Ga", 0.8324, 0.9997, 0.5365], ["Ga", 0.667, 0.1665, 0.537], ["Ga", 0.8332, 0.4985, 0.5358], ["Ga", 0.9997, 0.8319, 0.5351], ["Ga", 0.9997, 0.3314, 0.5367], ["N", 0.0, 0.5, 0.5228], ["N", 0.1667, 0.8333, 0.5228], ["N", 0.0, 0.0, 0.5228], ["N", 0.1667, 0.3333, 0.5228], ["N", 0.3333, 0.6667, 0.5228], ["N", 0.3333, 0.1667, 0.5228], ["N", 0.5, 0.5, 0.5228], ["N", 0.6667, 0.8333, 0.5228], ["N", 0.5, 0.0, 0.5228], ["N", 0.6667, 0.3333, 0.5228], ["N", 0.8333, 0.6667, 0.5228], ["N", 0.8333, 0.1667, 0.5228], ["Ga", 0.0, 0.5, 0.4816], ["Ga", 0.1667, 0.8333, 0.4816], ["Ga", 0.0, 0.0, 0.4816], ["Ga", 0.1667, 0.3333, 0.4816], ["Ga", 0.3333, 0.6667, 0.4816], ["Ga", 0.3333, 0.1667, 0.4816], ["Ga", 0.5, 0.5, 0.4816], ["Ga", 0.6667, 0.8333, 0.4816], ["Ga", 0.5, 0.0, 0.4816], ["Ga", 0.6667, 0.3333, 0.4816], ["Ga", 0.8333, 0.6667, 0.4816], ["Ga", 0.8333, 0.1667, 0.4816], ["N", 0.1667, 0.6667, 0.4681], ["N", 0.3333, 1.0, 0.4681], ["N", 0.1667, 0.1667, 0.4681], ["N", 0.3333, 0.5, 0.4681], ["N", 0.5, 0.8333, 0.4681], ["N", 0.5, 0.3333, 0.4681], ["N", 0.6667, 0.6667, 0.4681], ["N", 0.8333, 1.0, 0.4681], ["N", 0.6667, 0.1667, 0.4681], ["N", 0.8333, 0.5, 0.4681], ["N", 0.0, 0.8333, 0.4681], ["N", 1.0, 0.3333, 0.4681], ["Ga", 0.1667, 0.6667, 0.4269], ["Ga", 0.3333, 1.0, 0.4269], ["Ga", 0.1667, 0.1667, 0.4269], ["Ga", 0.3333, 0.5, 0.4269], ["Ga", 0.5, 0.8333, 0.4269], ["Ga", 0.5, 0.3333, 0.4269], ["Ga", 0.6667, 0.6667, 0.4269], ["Ga", 0.8333, 1.0, 0.4269], ["Ga", 0.6667, 0.1667, 0.4269], ["Ga", 0.8333, 0.5, 0.4269], ["Ga", 0.0, 0.8333, 0.4269], ["Ga", 1.0, 0.3333, 0.4269], ["N", 0.0, 0.5, 0.4134], ["N", 0.1667, 0.8333, 0.4134], ["N", 0.0, 0.0, 0.4134], ["N", 0.1667, 0.3333, 0.4134], ["N", 0.3333, 0.6667, 0.4134], ["N", 0.3333, 0.1667, 0.4134], ["N", 0.5, 0.5, 0.4134], ["N", 0.6667, 0.8333, 0.4134], ["N", 0.5, 0.0, 0.4134], ["N", 0.6667, 0.3333, 0.4134], ["N", 0.8333, 0.6667, 0.4134], ["N", 0.8333, 0.1667, 0.4134], ["Ga", 0.0, 0.5, 0.3722], ["Ga", 0.1667, 0.8333, 0.3722], ["Ga", 0.0, 0.0, 0.3722], ["Ga", 0.1667, 0.3333, 0.3722], ["Ga", 0.3333, 0.6667, 0.3722], ["Ga", 0.3333, 0.1667, 0.3722], ["Ga", 0.5, 0.5, 0.3722], ["Ga", 0.6667, 0.8333, 0.3722], ["Ga", 0.5, 0.0, 0.3722], ["Ga", 0.6667, 0.3333, 0.3722], ["Ga", 0.8333, 0.6667, 0.3722], ["Ga", 0.8333, 0.1667, 0.3722], ["N", 0.1667, 0.6667, 0.3587], ["N", 0.3333, 1.0, 0.3587], ["N", 0.1667, 0.1667, 0.3587], ["N", 0.3333, 0.5, 0.3587], ["N", 0.5, 0.8333, 0.3587], ["N", 0.5, 0.3333, 0.3587], ["N", 0.6667, 0.6667, 0.3587], ["N", 0.8333, 1.0, 0.3587], ["N", 0.6667, 0.1667, 0.3587], ["N", 0.8333, 0.5, 0.3587], ["N", 0.0, 0.8333, 0.3587], ["N", 1.0, 0.3333, 0.3587], ["H", 0.3333, 1.0, 0.3372], ["H", 0.1667, 0.1667, 0.3372], ["H", 0.3333, 0.5, 0.3372], ["H", 0.5, 0.8333, 0.3372], ["H", 0.6667, 0.6667, 0.3372], ["H", 0.6667, 0.1667, 0.3372], ["H", 0.8333, 0.5, 0.3372], ["H", 0.0, 0.8333, 0.3372], ["H", 1.0, 0.3333, 0.3372], ["Ga", 0.0008, 0.5077, 0.9971], ["Ga", 0.1685, 0.8363, 0.9994], ["Ga", 0.0006, 0.0052, 0.002], ["Ga", 0.1662, 0.3401, 0.9978], ["Ga", 0.3383, 0.6769, 0.9983], ["Ga", 0.336, 0.1689, 0.0015], ["Ga", 0.5003, 0.4986, 0.9994], ["Ga", 0.667, 0.8355, 0.0001], ["Ga", 0.5069, 0.0074, 0.0026], ["Ga", 0.6692, 0.335, 0.0005], ["Ga", 0.8298, 0.6706, 0.9984], ["Ga", 0.8374, 0.1684, 0.0007], ["N", 0.1688, 0.6707, 0.0125], ["N", 0.3365, 0.003, 0.0136], ["N", 0.1728, 0.1757, 0.0135], ["N", 0.3358, 0.5066, 0.0119], ["N", 0.5021, 0.8388, 0.0147], ["N", 0.5018, 0.3333, 0.0141], ["N", 0.6627, 0.6666, 0.0135], ["N", 0.8318, 0.0005, 0.0148], ["N", 0.6712, 0.1711, 0.0152], ["N", 0.8336, 0.5057, 0.0124], ["N", 0.0003, 0.8357, 0.0128], ["N", 0.0016, 0.341, 0.0127], ["Ga", 0.1671, 0.6667, 0.0537], ["Ga", 0.3337, 0.0001, 0.0549], ["Ga", 0.1678, 0.169, 0.0546], ["Ga", 0.3338, 0.5012, 0.0534], ["Ga", 0.5002, 0.8333, 0.0549], ["Ga", 0.5007, 0.3336, 0.0548], ["Ga", 0.6661, 0.6665, 0.0543], ["Ga", 0.8322, 0.9998, 0.0551], ["Ga", 0.6676, 0.1674, 0.0553], ["Ga", 0.834, 0.5011, 0.0538], ["Ga", 0.9996, 0.8329, 0.0542], ["Ga", 0.0006, 0.3351, 0.0538], ["N", 0.0, 0.5, 0.0682], ["N", 0.1667, 0.8333, 0.0682], ["N", 0.0, 0.0, 0.0682], ["N", 0.1667, 0.3333, 0.0682], ["N", 0.3333, 0.6667, 0.0682], ["N", 0.3333, 0.1667, 0.0682], ["N", 0.5, 0.5, 0.0682], ["N", 0.6667, 0.8333, 0.0682], ["N", 0.5, 0.0, 0.0682], ["N", 0.6667, 0.3333, 0.0682], ["N", 0.8333, 0.6667, 0.0682], ["N", 0.8333, 0.1667, 0.0682], ["Ga", 0.0, 0.5, 0.1094], ["Ga", 0.1667, 0.8333, 0.1094], ["Ga", 0.0, 0.0, 0.1094], ["Ga", 0.1667, 0.3333, 0.1094], ["Ga", 0.3333, 0.6667, 0.1094], ["Ga", 0.3333, 0.1667, 0.1094], ["Ga", 0.5, 0.5, 0.1094], ["Ga", 0.6667, 0.8333, 0.1094], ["Ga", 0.5, 0.0, 0.1094], ["Ga", 0.6667, 0.3333, 0.1094], ["Ga", 0.8333, 0.6667, 0.1094], ["Ga", 0.8333, 0.1667, 0.1094], ["N", 0.1667, 0.6667, 0.1229], ["N", 0.3333, 1.0, 0.1229], ["N", 0.1667, 0.1667, 0.1229], ["N", 0.3333, 0.5, 0.1229], ["N", 0.5, 0.8333, 0.1229], ["N", 0.5, 0.3333, 0.1229], ["N", 0.6667, 0.6667, 0.1229], ["N", 0.8333, 1.0, 0.1229], ["N", 0.6667, 0.1667, 0.1229], ["N", 0.8333, 0.5, 0.1229], ["N", 0.0, 0.8333, 0.1229], ["N", 1.0, 0.3333, 0.1229], ["Ga", 0.1667, 0.6667, 0.1641], ["Ga", 0.3333, 1.0, 0.1641], ["Ga", 0.1667, 0.1667, 0.1641], ["Ga", 0.3333, 0.5, 0.1641], ["Ga", 0.5, 0.8333, 0.1641], ["Ga", 0.5, 0.3333, 0.1641], ["Ga", 0.6667, 0.6667, 0.1641], ["Ga", 0.8333, 1.0, 0.1641], ["Ga", 0.6667, 0.1667, 0.1641], ["Ga", 0.8333, 0.5, 0.1641], ["Ga", 0.0, 0.8333, 0.1641], ["Ga", 1.0, 0.3333, 0.1641], ["N", 0.0, 0.5, 0.1776], ["N", 0.1667, 0.8333, 0.1776], ["N", 0.0, 0.0, 0.1776], ["N", 0.1667, 0.3333, 0.1776], ["N", 0.3333, 0.6667, 0.1776], ["N", 0.3333, 0.1667, 0.1776], ["N", 0.5, 0.5, 0.1776], ["N", 0.6667, 0.8333, 0.1776], ["N", 0.5, 0.0, 0.1776], ["N", 0.6667, 0.3333, 0.1776], ["N", 0.8333, 0.6667, 0.1776], ["N", 0.8333, 0.1667, 0.1776], ["Ga", 0.0, 0.5, 0.2188], ["Ga", 0.1667, 0.8333, 0.2188], ["Ga", 0.0, 0.0, 0.2188], ["Ga", 0.1667, 0.3333, 0.2188], ["Ga", 0.3333, 0.6667, 0.2188], ["Ga", 0.3333, 0.1667, 0.2188], ["Ga", 0.5, 0.5, 0.2188], ["Ga", 0.6667, 0.8333, 0.2188], ["Ga", 0.5, 0.0, 0.2188], ["Ga", 0.6667, 0.3333, 0.2188], ["Ga", 0.8333, 0.6667, 0.2188], ["Ga", 0.8333, 0.1667, 0.2188], ["N", 0.1667, 0.6667, 0.2323], ["N", 0.3333, 1.0, 0.2323], ["N", 0.1667, 0.1667, 0.2323], ["N", 0.3333, 0.5, 0.2323], ["N", 0.5, 0.8333, 0.2323], ["N", 0.5, 0.3333, 0.2323], ["N", 0.6667, 0.6667, 0.2323], ["N", 0.8333, 1.0, 0.2323], ["N", 0.6667, 0.1667, 0.2323], ["N", 0.8333, 0.5, 0.2323], ["N", 0.0, 0.8333, 0.2323], ["N", 1.0, 0.3333, 0.2323], ["H", 0.3333, 1.0, 0.2538], ["H", 0.1667, 0.1667, 0.2538], ["H", 0.3333, 0.5, 0.2538], ["H", 0.5, 0.8333, 0.2538], ["H", 0.6667, 0.6667, 0.2538], ["H", 0.6667, 0.1667, 0.2538], ["H", 0.8333, 0.5, 0.2538], ["H", 0.0, 0.8333, 0.2538], ["H", 1.0, 0.3333, 0.2538], ["O", 0.5258, 0.8945, 0.9167], ["Si", 0.1369, 0.7911, 0.6573], ["Si", 0.4562, 0.1761, 0.713], ["O", 0.2599, 0.603, 0.6313], ["Si", 0.3733, 0.6921, 0.7235], ["Si", 0.9897, 0.0509, 0.9344], ["O", 0.6431, 0.3456, 0.6346], ["O", 0.6696, 0.9394, 0.7334], ["O", 0.1095, 0.2668, 0.7174], ["Si", 0.2326, 0.0061, 0.9405], ["Sn", 0.8922, 0.9545, 0.7876], ["O", 0.0523, 0.7923, 0.7186], ["O", 0.1211, 0.033, 0.9249], ["O", 0.805, 0.1302, 0.6307], ["O", 0.0017, 0.0709, 0.9675], ["O", 0.7261, 0.3254, 0.7919], ["O", 0.256, 0.8933, 0.6794], ["O", 0.8205, 0.6253, 0.6254], ["O", 0.4877, 0.4427, 0.9625], ["Si", 0.0049, 0.6087, 0.9288], ["Si", 0.5171, 0.8654, 0.9501], ["O", 0.6356, 0.6299, 0.8506], ["Si", 0.5201, 0.8509, 0.8845], ["Si", 0.0249, 0.9742, 0.6525], ["O", 0.3681, 0.7468, 0.9618], ["O", 0.2227, 0.5496, 0.8008], ["O", 0.3109, 0.3647, 0.6779], ["O", 0.5466, 0.977, 0.8619], ["O", 0.8921, 0.3058, 0.8688], ["O", 0.3011, 0.9837, 0.9114], ["Sn", 0.0771, 0.2914, 0.7565], ["O", 0.0179, 0.4283, 0.7642], ["O", 0.2888, 0.9023, 0.8561], ["O", 0.0276, 0.8049, 0.8274], ["Si", 0.7147, 0.7332, 0.8768], ["O", 0.6525, 0.836, 0.8774], ["Si", 0.6594, 0.8649, 0.7029], ["O", 0.3406, 0.1581, 0.9586], ["O", 0.1841, 0.8841, 0.9623], ["O", 0.1912, 0.4628, 0.9062], ["Si", 0.7499, 0.9856, 0.6473], ["O", 0.1498, 0.1053, 0.6692], ["O", 0.3688, 0.2121, 0.6363], ["O", 0.1582, 0.678, 0.9135], ["Si", 0.5143, 0.4778, 0.8422], ["O", 0.7011, 0.6566, 0.9067], ["O", 0.1178, 0.5574, 0.8638], ["Si", 0.5256, 0.2984, 0.8845], ["O", 0.3723, 0.7077, 0.8807], ["O", 0.4937, 0.747, 0.6996], ["O", 0.2753, 0.5267, 0.7183], ["O", 0.5814, 0.4054, 0.823], ["O", 0.2088, 0.3126, 0.7868], ["O", 0.8177, 0.5986, 0.7993], ["O", 0.6423, 0.8482, 0.9623], ["Si", 0.204, 0.3968, 0.696], ["Si", 0.6843, 0.4468, 0.7967], ["O", 0.9676, 0.4487, 0.8193], ["Si", 0.4463, 0.0225, 0.847], ["O", 0.9602, 0.0024, 0.8263], ["O", 0.293, 0.3157, 0.9235], ["O", 0.8225, 0.183, 0.9629], ["Si", 0.1129, 0.523, 0.6483], ["Si", 0.5053, 0.1942, 0.6464], ["O", 0.1097, 0.4204, 0.6734], ["O", 0.8582, 0.9038, 0.9245], ["O", 0.1346, 0.009, 0.8669], ["Si", 0.2202, 0.8669, 0.7126], ["O", 0.9146, 0.1138, 0.7669], ["O", 0.4509, 0.7161, 0.754], ["O", 0.6443, 0.8508, 0.629], ["Si", 0.2136, 0.6041, 0.8919], ["O", 0.5459, 0.027, 0.9607], ["Si", 0.9994, 0.9098, 0.8468], ["O", 0.075, 0.9929, 0.6208], ["Si", 0.8248, 0.7433, 0.9306], ["Si", 0.617, 0.4041, 0.7376], ["O", 0.6918, 0.8258, 0.7823], ["Si", 0.4158, 0.3164, 0.9414], ["Si", 0.0205, 0.4099, 0.8484], ["O", 0.5024, 0.1766, 0.6807], ["O", 0.02, 0.1973, 0.9199], ["Sn", 0.581, 0.1431, 0.7807], ["O", 0.1648, 0.3882, 0.9609], ["O", 0.0038, 0.822, 0.6647], ["O", 0.0022, 0.5699, 0.9612], ["O", 0.6825, 0.3433, 0.876], ["O", 0.8797, 0.9641, 0.6564], ["O", 0.5427, 0.5137, 0.6305], ["O", 0.7184, 0.5478, 0.6751], ["Si", 0.9764, 0.7305, 0.7969], ["O", 0.9016, 0.4665, 0.9111], ["O", 0.3239, 0.0326, 0.7244], ["Si", 0.6911, 0.1849, 0.9497], ["O", 0.5512, 0.9597, 0.7791], ["O", 0.0767, 0.673, 0.786], ["O", 0.4249, 0.1375, 0.8694], ["O", 0.7139, 0.1982, 0.9154], ["O", 0.4605, 0.385, 0.8705], ["O", 0.1867, 0.2954, 0.6279], ["Si", 0.6823, 0.5192, 0.6422], ["Si", 0.5939, 0.8583, 0.7622], ["O", 0.2842, 0.7732, 0.7249], ["O", 0.7888, 0.6946, 0.9624], ["O", 0.8766, 0.8191, 0.8683], ["O", 0.7627, 0.8002, 0.7053], ["O", 0.6868, 0.979, 0.6788], ["O", 0.585, 0.429, 0.7695], ["O", 0.0825, 0.6331, 0.6669], ["O", 0.659, 0.3002, 0.9626], ["O", 0.764, 0.5294, 0.7283], ["O", 0.9554, 0.7214, 0.9219], ["Si", 0.0692, 0.5255, 0.7922], ["O", 0.5069, 0.2912, 0.9176], ["Si", 0.8026, 0.3279, 0.8938], ["Si", 0.2541, 0.251, 0.6523], ["Si", 0.1629, 0.3426, 0.9289], ["O", 0.5851, 0.2219, 0.7393], ["O", 0.9821, 0.4471, 0.6273], ["O", 0.3894, 0.4793, 0.8258], ["Sn", 0.8596, 0.6929, 0.7003], ["Si", 0.2614, 0.9952, 0.8793], ["O", 0.1167, 0.3436, 0.8377], ["Si", 0.2355, 0.4182, 0.8131], ["O", 0.4753, 0.3326, 0.7183], ["O", 0.1917, 0.828, 0.6264], ["O", 0.9756, 0.8436, 0.7753], ["O", 0.473, 0.0892, 0.8165], ["O", 0.5009, 0.0697, 0.6293]]}, "structure_after_r2scan": {"lattice_angstrom": [[9.567, 5.524, 0.0], [-9.567, 5.524, 0.0], [0.0, 0.0, 47.477]], "sites_fractional": [["Ga", 0.9974, 0.4922, 0.5904], ["Ga", 0.1637, 0.8304, 0.5888], ["Ga", 0.0019, 0.9971, 0.5872], ["Ga", 0.1703, 0.3302, 0.5918], ["Ga", 0.3224, 0.66, 0.5948], ["Ga", 0.3305, 0.1653, 0.5879], ["Ga", 0.505, 0.504, 0.593], ["Ga", 0.6658, 0.8325, 0.5919], ["Ga", 0.4989, 0.0056, 0.5928], ["Ga", 0.6682, 0.3319, 0.5903], ["Ga", 0.8333, 0.6642, 0.5881], ["Ga", 0.833, 0.1623, 0.5929], ["N", 0.1627, 0.6615, 0.5771], ["N", 0.3325, 0.0005, 0.577], ["N", 0.1689, 0.1676, 0.5755], ["N", 0.3368, 0.5013, 0.5794], ["N", 0.4932, 0.8324, 0.5807], ["N", 0.5005, 0.333, 0.5784], ["N", 0.6661, 0.668, 0.577], ["N", 0.8336, 0.998, 0.5773], ["N", 0.6687, 0.1667, 0.578], ["N", 0.8321, 0.4934, 0.5765], ["N", 0.9984, 0.8281, 0.5753], ["N", 0.0012, 0.3251, 0.578], ["Ga", 0.1666, 0.6653, 0.5365], ["Ga", 0.3337, 0.0, 0.5359], ["Ga", 0.1672, 0.1678, 0.5352], ["Ga", 0.3341, 0.5008, 0.5376], ["Ga", 0.4979, 0.8326, 0.538], ["Ga", 0.5007, 0.3345, 0.5364], ["Ga", 0.6661, 0.6672, 0.5363], ["Ga", 0.8327, 1.0, 0.5364], ["Ga", 0.6674, 0.1667, 0.5367], ["Ga", 0.8336, 0.4988, 0.5358], ["Ga", 0.9999, 0.8322, 0.5351], ["Ga", 1.0, 0.3313, 0.5369], ["N", 0.0, 0.5, 0.5228], ["N", 0.1667, 0.8333, 0.5228], ["N", 0.0, 0.0, 0.5228], ["N", 0.1667, 0.3333, 0.5228], ["N", 0.3333, 0.6667, 0.5228], ["N", 0.3333, 0.1667, 0.5228], ["N", 0.5, 0.5, 0.5228], ["N", 0.6667, 0.8333, 0.5228], ["N", 0.5, 0.0, 0.5228], ["N", 0.6667, 0.3333, 0.5228], ["N", 0.8333, 0.6667, 0.5228], ["N", 0.8333, 0.1667, 0.5228], ["Ga", 0.0, 0.5, 0.4816], ["Ga", 0.1667, 0.8333, 0.4816], ["Ga", 0.0, 0.0, 0.4816], ["Ga", 0.1667, 0.3333, 0.4816], ["Ga", 0.3333, 0.6667, 0.4816], ["Ga", 0.3333, 0.1667, 0.4816], ["Ga", 0.5, 0.5, 0.4816], ["Ga", 0.6667, 0.8333, 0.4816], ["Ga", 0.5, 0.0, 0.4816], ["Ga", 0.6667, 0.3333, 0.4816], ["Ga", 0.8333, 0.6667, 0.4816], ["Ga", 0.8333, 0.1667, 0.4816], ["N", 0.1667, 0.6667, 0.4681], ["N", 0.3333, 1.0, 0.4681], ["N", 0.1667, 0.1667, 0.4681], ["N", 0.3333, 0.5, 0.4681], ["N", 0.5, 0.8333, 0.4681], ["N", 0.5, 0.3333, 0.4681], ["N", 0.6667, 0.6667, 0.4681], ["N", 0.8333, 1.0, 0.4681], ["N", 0.6667, 0.1667, 0.4681], ["N", 0.8333, 0.5, 0.4681], ["N", 0.0, 0.8333, 0.4681], ["N", 1.0, 0.3333, 0.4681], ["Ga", 0.1667, 0.6667, 0.4269], ["Ga", 0.3333, 1.0, 0.4269], ["Ga", 0.1667, 0.1667, 0.4269], ["Ga", 0.3333, 0.5, 0.4269], ["Ga", 0.5, 0.8333, 0.4269], ["Ga", 0.5, 0.3333, 0.4269], ["Ga", 0.6667, 0.6667, 0.4269], ["Ga", 0.8333, 1.0, 0.4269], ["Ga", 0.6667, 0.1667, 0.4269], ["Ga", 0.8333, 0.5, 0.4269], ["Ga", 0.0, 0.8333, 0.4269], ["Ga", 1.0, 0.3333, 0.4269], ["N", 0.0, 0.5, 0.4134], ["N", 0.1667, 0.8333, 0.4134], ["N", 0.0, 0.0, 0.4134], ["N", 0.1667, 0.3333, 0.4134], ["N", 0.3333, 0.6667, 0.4134], ["N", 0.3333, 0.1667, 0.4134], ["N", 0.5, 0.5, 0.4134], ["N", 0.6667, 0.8333, 0.4134], ["N", 0.5, 0.0, 0.4134], ["N", 0.6667, 0.3333, 0.4134], ["N", 0.8333, 0.6667, 0.4134], ["N", 0.8333, 0.1667, 0.4134], ["Ga", 0.0, 0.5, 0.3722], ["Ga", 0.1667, 0.8333, 0.3722], ["Ga", 0.0, 0.0, 0.3722], ["Ga", 0.1667, 0.3333, 0.3722], ["Ga", 0.3333, 0.6667, 0.3722], ["Ga", 0.3333, 0.1667, 0.3722], ["Ga", 0.5, 0.5, 0.3722], ["Ga", 0.6667, 0.8333, 0.3722], ["Ga", 0.5, 0.0, 0.3722], ["Ga", 0.6667, 0.3333, 0.3722], ["Ga", 0.8333, 0.6667, 0.3722], ["Ga", 0.8333, 0.1667, 0.3722], ["N", 0.1667, 0.6667, 0.3587], ["N", 0.3333, 1.0, 0.3587], ["N", 0.1667, 0.1667, 0.3587], ["N", 0.3333, 0.5, 0.3587], ["N", 0.5, 0.8333, 0.3587], ["N", 0.5, 0.3333, 0.3587], ["N", 0.6667, 0.6667, 0.3587], ["N", 0.8333, 1.0, 0.3587], ["N", 0.6667, 0.1667, 0.3587], ["N", 0.8333, 0.5, 0.3587], ["N", 0.0, 0.8333, 0.3587], ["N", 1.0, 0.3333, 0.3587], ["H", 0.3333, 1.0, 0.3372], ["H", 0.1667, 0.1667, 0.3372], ["H", 0.3333, 0.5, 0.3372], ["H", 0.5, 0.8333, 0.3372], ["H", 0.6667, 0.6667, 0.3372], ["H", 0.6667, 0.1667, 0.3372], ["H", 0.8333, 0.5, 0.3372], ["H", 0.0, 0.8333, 0.3372], ["H", 1.0, 0.3333, 0.3372], ["Ga", 0.9999, 0.5078, 0.9979], ["Ga", 0.1676, 0.8368, 0.9995], ["Ga", 0.9994, 0.0056, 0.0025], ["Ga", 0.1652, 0.3403, 0.9979], ["Ga", 0.3369, 0.6764, 0.9988], ["Ga", 0.335, 0.169, 0.0017], ["Ga", 0.4988, 0.4983, 0.9994], ["Ga", 0.666, 0.8354, 0.0008], ["Ga", 0.5059, 0.0071, 0.0029], ["Ga", 0.6683, 0.3347, 0.0005], ["Ga", 0.8285, 0.6699, 0.9988], ["Ga", 0.8363, 0.1688, 0.0006], ["N", 0.1681, 0.6713, 0.0127], ["N", 0.3358, 0.0035, 0.0135], ["N", 0.172, 0.1758, 0.0134], ["N", 0.3346, 0.5063, 0.0119], ["N", 0.501, 0.839, 0.0149], ["N", 0.5011, 0.3334, 0.0139], ["N", 0.6615, 0.6662, 0.0136], ["N", 0.8311, 0.0013, 0.0149], ["N", 0.6703, 0.1709, 0.0152], ["N", 0.8324, 0.505, 0.0126], ["N", 0.9993, 0.8356, 0.0127], ["N", 0.0008, 0.3407, 0.0127], ["Ga", 0.167, 0.6668, 0.054], ["Ga", 0.3336, 0.0002, 0.055], ["Ga", 0.1679, 0.1691, 0.0547], ["Ga", 0.3336, 0.5011, 0.0536], ["Ga", 0.5, 0.8334, 0.0552], ["Ga", 0.5007, 0.3337, 0.0549], ["Ga", 0.6657, 0.6663, 0.0545], ["Ga", 0.832, 0.0, 0.0552], ["Ga", 0.6676, 0.1675, 0.0554], ["Ga", 0.8336, 0.5008, 0.054], ["Ga", 0.9994, 0.8327, 0.0543], ["Ga", 0.0004, 0.3349, 0.0539], ["N", 0.0, 0.5, 0.0682], ["N", 0.1667, 0.8333, 0.0682], ["N", 0.0, 0.0, 0.0682], ["N", 0.1667, 0.3333, 0.0682], ["N", 0.3333, 0.6667, 0.0682], ["N", 0.3333, 0.1667, 0.0682], ["N", 0.5, 0.5, 0.0682], ["N", 0.6667, 0.8333, 0.0682], ["N", 0.5, 0.0, 0.0682], ["N", 0.6667, 0.3333, 0.0682], ["N", 0.8333, 0.6667, 0.0682], ["N", 0.8333, 0.1667, 0.0682], ["Ga", 0.0, 0.5, 0.1094], ["Ga", 0.1667, 0.8333, 0.1094], ["Ga", 0.0, 0.0, 0.1094], ["Ga", 0.1667, 0.3333, 0.1094], ["Ga", 0.3333, 0.6667, 0.1094], ["Ga", 0.3333, 0.1667, 0.1094], ["Ga", 0.5, 0.5, 0.1094], ["Ga", 0.6667, 0.8333, 0.1094], ["Ga", 0.5, 0.0, 0.1094], ["Ga", 0.6667, 0.3333, 0.1094], ["Ga", 0.8333, 0.6667, 0.1094], ["Ga", 0.8333, 0.1667, 0.1094], ["N", 0.1667, 0.6667, 0.1229], ["N", 0.3333, 1.0, 0.1229], ["N", 0.1667, 0.1667, 0.1229], ["N", 0.3333, 0.5, 0.1229], ["N", 0.5, 0.8333, 0.1229], ["N", 0.5, 0.3333, 0.1229], ["N", 0.6667, 0.6667, 0.1229], ["N", 0.8333, 1.0, 0.1229], ["N", 0.6667, 0.1667, 0.1229], ["N", 0.8333, 0.5, 0.1229], ["N", 0.0, 0.8333, 0.1229], ["N", 1.0, 0.3333, 0.1229], ["Ga", 0.1667, 0.6667, 0.1641], ["Ga", 0.3333, 1.0, 0.1641], ["Ga", 0.1667, 0.1667, 0.1641], ["Ga", 0.3333, 0.5, 0.1641], ["Ga", 0.5, 0.8333, 0.1641], ["Ga", 0.5, 0.3333, 0.1641], ["Ga", 0.6667, 0.6667, 0.1641], ["Ga", 0.8333, 1.0, 0.1641], ["Ga", 0.6667, 0.1667, 0.1641], ["Ga", 0.8333, 0.5, 0.1641], ["Ga", 0.0, 0.8333, 0.1641], ["Ga", 1.0, 0.3333, 0.1641], ["N", 0.0, 0.5, 0.1776], ["N", 0.1667, 0.8333, 0.1776], ["N", 0.0, 0.0, 0.1776], ["N", 0.1667, 0.3333, 0.1776], ["N", 0.3333, 0.6667, 0.1776], ["N", 0.3333, 0.1667, 0.1776], ["N", 0.5, 0.5, 0.1776], ["N", 0.6667, 0.8333, 0.1776], ["N", 0.5, 0.0, 0.1776], ["N", 0.6667, 0.3333, 0.1776], ["N", 0.8333, 0.6667, 0.1776], ["N", 0.8333, 0.1667, 0.1776], ["Ga", 0.0, 0.5, 0.2188], ["Ga", 0.1667, 0.8333, 0.2188], ["Ga", 0.0, 0.0, 0.2188], ["Ga", 0.1667, 0.3333, 0.2188], ["Ga", 0.3333, 0.6667, 0.2188], ["Ga", 0.3333, 0.1667, 0.2188], ["Ga", 0.5, 0.5, 0.2188], ["Ga", 0.6667, 0.8333, 0.2188], ["Ga", 0.5, 0.0, 0.2188], ["Ga", 0.6667, 0.3333, 0.2188], ["Ga", 0.8333, 0.6667, 0.2188], ["Ga", 0.8333, 0.1667, 0.2188], ["N", 0.1667, 0.6667, 0.2323], ["N", 0.3333, 1.0, 0.2323], ["N", 0.1667, 0.1667, 0.2323], ["N", 0.3333, 0.5, 0.2323], ["N", 0.5, 0.8333, 0.2323], ["N", 0.5, 0.3333, 0.2323], ["N", 0.6667, 0.6667, 0.2323], ["N", 0.8333, 1.0, 0.2323], ["N", 0.6667, 0.1667, 0.2323], ["N", 0.8333, 0.5, 0.2323], ["N", 0.0, 0.8333, 0.2323], ["N", 1.0, 0.3333, 0.2323], ["H", 0.3333, 1.0, 0.2538], ["H", 0.1667, 0.1667, 0.2538], ["H", 0.3333, 0.5, 0.2538], ["H", 0.5, 0.8333, 0.2538], ["H", 0.6667, 0.6667, 0.2538], ["H", 0.6667, 0.1667, 0.2538], ["H", 0.8333, 0.5, 0.2538], ["H", 0.0, 0.8333, 0.2538], ["H", 1.0, 0.3333, 0.2538], ["O", 0.5287, 0.8894, 0.9173], ["Si", 0.1423, 0.8012, 0.6569], ["Si", 0.4704, 0.182, 0.7123], ["O", 0.2652, 0.6146, 0.632], ["Si", 0.3812, 0.692, 0.7249], ["Si", 0.9849, 0.0432, 0.9344], ["O", 0.6545, 0.3489, 0.6341], ["O", 0.6879, 0.9295, 0.734], ["O", 0.1047, 0.2712, 0.7179], ["Si", 0.2304, 0.0026, 0.9402], ["Sn", 0.8908, 0.9728, 0.7901], ["O", 0.0667, 0.7964, 0.7187], ["O", 0.1153, 0.0243, 0.9247], ["O", 0.7945, 0.1239, 0.6306], ["O", 0.9991, 0.0635, 0.9674], ["O", 0.7273, 0.345, 0.7906], ["O", 0.2654, 0.8977, 0.6788], ["O", 0.8324, 0.6312, 0.6255], ["O", 0.4781, 0.4393, 0.9623], ["Si", 0.0031, 0.6055, 0.9296], ["Si", 0.5163, 0.8625, 0.9508], ["O", 0.6459, 0.623, 0.8505], ["Si", 0.5171, 0.8436, 0.8854], ["Si", 0.0336, 0.9892, 0.6543], ["O", 0.3675, 0.7427, 0.962], ["O", 0.2183, 0.5673, 0.802], ["O", 0.3145, 0.374, 0.6795], ["O", 0.5478, 0.9739, 0.8638], ["O", 0.8881, 0.3061, 0.8686], ["O", 0.3008, 0.9833, 0.9108], ["Sn", 0.083, 0.3093, 0.7569], ["O", 0.0171, 0.4401, 0.7647], ["O", 0.2932, 0.9073, 0.8549], ["O", 0.0237, 0.8144, 0.8274], ["Si", 0.7161, 0.7278, 0.877], ["O", 0.6427, 0.8203, 0.8769], ["Si", 0.6673, 0.8552, 0.703], ["O", 0.3366, 0.1558, 0.9579], ["O", 0.186, 0.8811, 0.9619], ["O", 0.1818, 0.4552, 0.9059], ["Si", 0.7579, 0.9862, 0.6484], ["O", 0.1668, 0.1143, 0.6703], ["O", 0.3846, 0.2268, 0.6394], ["O", 0.1569, 0.675, 0.9145], ["Si", 0.5099, 0.481, 0.8417], ["O", 0.7004, 0.6489, 0.9066], ["O", 0.1128, 0.5598, 0.8643], ["Si", 0.5255, 0.3022, 0.8842], ["O", 0.3672, 0.7033, 0.8815], ["O", 0.5024, 0.7327, 0.7018], ["O", 0.2743, 0.5262, 0.7213], ["O", 0.5604, 0.4053, 0.8192], ["O", 0.2216, 0.34, 0.7863], ["O", 0.8058, 0.611, 0.8006], ["O", 0.6422, 0.8468, 0.963], ["Si", 0.2048, 0.4024, 0.6971], ["Si", 0.6757, 0.4599, 0.7948], ["O", 0.9614, 0.4568, 0.8198], ["Si", 0.4549, 0.0247, 0.8478], ["O", 0.9603, 0.0147, 0.8286], ["O", 0.2877, 0.3105, 0.9224], ["O", 0.8189, 0.1802, 0.9627], ["Si", 0.1176, 0.5326, 0.6486], ["Si", 0.5161, 0.1998, 0.6466], ["O", 0.1169, 0.4363, 0.6748], ["O", 0.8522, 0.8955, 0.9252], ["O", 0.1391, 0.0143, 0.8669], ["Si", 0.2341, 0.8733, 0.7122], ["O", 0.9205, 0.138, 0.7707], ["O", 0.4571, 0.7193, 0.7558], ["O", 0.6767, 0.8454, 0.63], ["Si", 0.2084, 0.6, 0.8925], ["O", 0.5435, 0.0242, 0.9607], ["Si", 0.9994, 0.918, 0.8479], ["O", 0.0694, 0.0004, 0.622], ["Si", 0.821, 0.7356, 0.931], ["Si", 0.6279, 0.4124, 0.7358], ["O", 0.6869, 0.8607, 0.7881], ["Si", 0.4102, 0.314, 0.941], ["Si", 0.0153, 0.4143, 0.8484], ["O", 0.5226, 0.1789, 0.6808], ["O", 0.0144, 0.1889, 0.9196], ["Sn", 0.5977, 0.1566, 0.7809], ["O", 0.1602, 0.3798, 0.9606], ["O", 0.0115, 0.8344, 0.6655], ["O", 0.0001, 0.5645, 0.9617], ["O", 0.6831, 0.3492, 0.8759], ["O", 0.9011, 0.0005, 0.6613], ["O", 0.554, 0.517, 0.6306], ["O", 0.7323, 0.5451, 0.6748], ["Si", 0.9654, 0.7402, 0.7972], ["O", 0.9006, 0.4641, 0.9115], ["O", 0.3368, 0.0399, 0.7237], ["Si", 0.6874, 0.1822, 0.9496], ["O", 0.5351, 0.9719, 0.77], ["O", 0.0615, 0.6791, 0.7858], ["O", 0.4295, 0.1397, 0.8693], ["O", 0.7087, 0.197, 0.9151], ["O", 0.4556, 0.382, 0.8691], ["O", 0.1991, 0.3045, 0.629], ["Si", 0.694, 0.522, 0.6419], ["Si", 0.596, 0.868, 0.7623], ["O", 0.3021, 0.7824, 0.7241], ["O", 0.782, 0.6806, 0.9624], ["O", 0.8785, 0.8249, 0.8696], ["O", 0.774, 0.7956, 0.7035], ["O", 0.6788, 0.9638, 0.6788], ["O", 0.5891, 0.448, 0.7662], ["O", 0.0804, 0.6412, 0.6662], ["O", 0.6552, 0.2973, 0.9625], ["O", 0.7805, 0.5329, 0.7278], ["O", 0.9543, 0.7184, 0.9224], ["Si", 0.0629, 0.5367, 0.7929], ["O", 0.5053, 0.2949, 0.9172], ["Si", 0.7996, 0.3279, 0.8939], ["Si", 0.2672, 0.2616, 0.6536], ["Si", 0.1566, 0.3353, 0.9285], ["O", 0.5977, 0.2351, 0.7391], ["O", 0.9885, 0.4501, 0.6277], ["O", 0.3879, 0.5002, 0.8282], ["Sn", 0.8752, 0.6929, 0.6993], ["Si", 0.2651, 0.9979, 0.8788], ["O", 0.113, 0.3521, 0.8365], ["Si", 0.2376, 0.4381, 0.8134], ["O", 0.4879, 0.3388, 0.7158], ["O", 0.1955, 0.8403, 0.6261], ["O", 0.9632, 0.8548, 0.776], ["O", 0.5008, 0.0941, 0.8177], ["O", 0.5014, 0.0729, 0.6288]]}, "definitions": "The barrier for holes is the channel's valence edge less the insulator's, and that for electrons is the insulator's conduction edge less the channel's. By our own rule, the glass's valence edge passes over one filled level for every 20 anions, which in oxides usually puts it 0.2 to 0.7 eV under the highest, and with nitrogen can put it further. Its conduction edge passes over up to as many empty levels that are spread over fewer than ten atoms.", "run_times": ["r²SCAN and HSE06 on the channel's crystal (4 atoms): 11 s on 16 vCPUs (Intel Xeon).", "melt, quench and vibrations of the glass with PET-MAD, 6 runs (117 atoms): 1,488 to 1,783 s each on 4 vCPUs (Intel Xeon).", "r²SCAN relaxation of the glass in the DFT code, 6 runs (117 atoms): 205 to 580 s each on 16 vCPUs (AMD EPYC, Intel Xeon).", "levels of the glass in the DFT code, once with HSE06 and twice with dielectric-dependent PBE0, 6 runs (117 atoms): 222 to 464 s each on 16 vCPUs (AMD EPYC).", "melt and quench of the insulator on the channel with PET-MAD, 10 runs (297 atoms): 711 to 2,022 s each on 16 vCPUs (AMD EPYC, Intel Xeon).", "r²SCAN relaxation of the stack in the DFT code, 10 runs (387 atoms): 517 to 1,446 s each on 16 vCPUs (AMD EPYC, Intel Xeon)."]}